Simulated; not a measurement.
{"formula": "LiMoO2", "space_group": "R-3m", "property": "magnetic ground state among collinear orders", "method": {"name": "r²SCAN+U (U = 2.7 eV on Mo)", "program": "dft", "known_error": "On oxides and halides with a U in our tests, it told rightly whether a magnet has a net moment or is an antiferromagnet in 158 of 184, missed measured ordered moments by 0.3 μB on average, and gave an order to 10 of 11 that really have none. Its competing phases and elements may have used one too. Put on one zero, their energies agreed within 0.13 meV per atom in nine of ten, but about one magnetic run in fifty ended in another state."}, "notes": ["The moments are spins alone, and a site's is that within a sphere whose radius is about 0.4 of its atom's shortest bond. That holds only a third to three quarters of a 4d or 5d ion's spin.", "The gap in r²SCAN+U may be too narrow, but a U on Mo or W can also open a gap in a crystal that is really a metal."], "caution": "Some of these results are doubtful; see the notes after them.", "values": {"magnetic_order": "antiferromagnetic", "kind_of_order_is_decided_in_this_method": true, "net_moment_μB_per_formula_unit": 0.0, "site_moments_μB": {"Mo": [1.69, -1.69]}, "list_of_orders": [{"order": "the ground state's order (spins opposed in all of the Mo–Mo pairs at 3.02 Å, half at 3.07 Å, 1/3 at 5.32 Å and none at 5.35 Å)", "energy_meV_per_magnetic_atom": -312}, {"order": "spins opposed in all of the Mo–Mo pairs at 3.02 Å, half at 3.07 Å, 2/3 at 5.32 Å and none at 5.35 Å", "energy_meV_per_magnetic_atom": -312}, {"order": "spins opposed in all of the Mo–Mo pairs at 3.02 Å, half at 3.07 Å, 1/3 at 5.32 Å and all at 5.35 Å", "energy_meV_per_magnetic_atom": -307}, {"order": "spins opposed in all of the Mo–Mo pairs at 3.02 Å, half at 3.07 Å, 2/3 at 5.32 Å and all at 5.35 Å", "energy_meV_per_magnetic_atom": -306}, {"order": "parallel spins", "energy_meV_per_magnetic_atom": 0}]}, "structure": {"cell": {"a": 3.057, "c": 15.054}, "sites": [["Li", "3a", 0, 0, 0], ["Mo", "3b", 0, 0, 0.5], ["O", "6c", 0, 0, 0.2474]], "relaxed_in": "r²SCAN+U (U = 2.7 eV on Mo)", "starting_structure": "a calculated one from the Materials Project"}, "ground_state": {"method": "r²SCAN+U", "program": "dft", "energy_above_hull_meV_per_atom": 0}, "notes_on_the_results": {"notes": ["By their coarse meshes of k-points, the list's energies can be several meV off.", "The lowest calculated mixture of competing phases rests on the fitted energy of Mo, with which that metal's compounds are usually off by 0.1 eV for each of its atoms, and seldom by over 0.3. Alloys and other metal-rich compounds of Mo are left out in r²SCAN+U, and one of them might lower the mixture.", "Spins are opposed in 2/3 of the Mo–Mo pairs at 3.06 Å. The spins form (110) layers 1.5 Å apart, two up and two down.", "This is the lowest state found from 21 collinear starts. The list's distances and energies, per Mo, are from rougher runs with fewer k-points, on one structure close to the final one. With the two compared states relaxed and with the full k-points, this state lies 228 meV per Mo below parallel spins. The list leaves out further states, from −253 up.", "In its magnetic order, a distortion strains the crystal by up to 1.1% and shifts atoms by up to 0.08 Å, which is averaged out in the structure that is given.", "A U works against bonds between atoms of Mo or W, and favours moments in their place: in our tests with r²SCAN, it removed the pairs of MoO₂'s measured structure, and took the real La₂Mo₂O₇ from 9 to 67 meV per atom above the hull. Here such atoms have moments and lie near enough to bond, so those moments, the structure and any gap may be false, and the crystal may seem more stable than it is."]}}